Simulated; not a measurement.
{"formula": "Ba2ZnSbTe5", "space_group": "Cmc2_1", "property": "band gap", "method": {"name": "HSE06, without phonons or spin–orbit coupling, but for the values that name the coupling", "program": "dft", "known_error": "In our tests HSE06 closed several narrow gaps, of up to 0.3 eV, and an optical one of 0.75 eV. A zero can also be false where the real crystal has a lower symmetry."}, "notes": ["The calculation keeps the crystal's symmetry, so it could miss a gap that needs orbitals or charges to order, or atoms to pair."], "values": {"band_gap_eV": 0.0, "band_gap_with_spin_orbit_eV": 0.0}, "structure": {"cell": {"a": 4.58, "b": 21.945, "c": 12.544}, "sites": [["Ba", "4a", 0, 0.1138, 0], ["Ba", "4a", 0, 0.115, 0.4181], ["Zn", "4a", 0, 0.4543, 0.1393], ["Sb", "4a", 0, 0.232, 0.7081], ["Te", "4a", 0, 0.081, 0.7194], ["Te", "4a", 0, 0.2732, 0.0448], ["Te", "4a", 0, 0.2738, 0.3706], ["Te", "4a", 0, 0.3637, 0.7087], ["Te", "4a", 0, 0.4998, 0.9529]], "relaxed_in": "r²SCAN+rVV10", "starting_structure": "a calculated one from the Alexandria database"}, "ground_state": {"method": "r²SCAN+rVV10", "program": "dft", "energy_above_hull_meV_per_atom": 66, "band_gap_eV": 0.0, "band_gap_with_spin_orbit_eV": 0.0, "magnetic_order": "none"}, "notes_on_the_results": {"notes": ["When HSE06 is made self-consistent with spin–orbit coupling, there is still no gap."]}, "run_times": {"this_property": ["HSE06 single point with band energies (18 atoms, 20 k-points, bands at 10 k-points): 44 s on 32 vCPUs (AMD EPYC).", "r²SCAN+SOC single point with band energies (18 atoms, 81 k-points, with a search for the band edges over many further k-points): 77 s on 16 vCPUs (AMD EPYC).", "HSE06+SOC single point with band energies (18 atoms, 20 k-points, bands at 1 k-point): 12 min on 8 vCPUs (AMD EPYC).", "r²SCAN single point (18 atoms, 20 k-points): 30 s on 4 vCPUs (AMD EPYC).", "r²SCAN single point (18 atoms, 192 k-points): 28 s on 16 vCPUs (AMD EPYC).", "r²SCAN single point with band energies (18 atoms, 80 k-points, bands at 100 k-points): 70 s on 16 vCPUs (AMD EPYC).", "Together these used 2.8 vCPU-hours."]}}